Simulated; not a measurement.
{"formula": "Cd5OS4", "space_group": "I-4m2", "property": "point defect", "of": {"defect": "interstitial H"}, "method": {"name": "r²SCAN supercell at one k-point, searched from several starting structures in PBEsol, corrected for its size, and set against HSE06's band edges", "program": "VASP 6.6.1, with our DFT code for the band edges and the permittivity, and pydefect 0.10.1 for the correction", "known_error": "Hydrogen's levels were 0.07 eV from measured ones on average in eight semiconductors; formation energies were 0.5 eV off for Schottky and Frenkel pairs, nearly all in halides, and a like calculation of neutral oxygen vacancies was 0.8 eV off."}, "notes": ["Charges from +1 to −1 were calculated, in a supercell of 90 atoms whose images lie 12.3 Å apart. There, at one mean-value k-point, away from Γ, VASP relaxed eleven defect structures with PBEsol, and then, with r²SCAN, the best at each charge that the defect held. A relaxation stops, often at its first step in the second functional, once it is predicted to gain under 4 meV more in the first or 8 meV in the second, and that gain is counted. One that runs out of steps may have up to 50 meV left. The size correction (after Kumagai and Oba) uses a static permittivity of 9.7 to 10.2 by axis.", "Only its likeliest places were calculated, so a lower one may have been missed. Only the nearest neighbours are listed, so longer bonds may be left out.", "The remaining notes are on the crystal's structure and ground state.", "The gap of an oxide of Zn, Cd, In or tetravalent Sn in r²SCAN is often half the real one."], "caution": "Some of these results are doubtful; see the notes after them.", "values": {"host_band_gap_eV": 1.74, "stable_charges": [1, 0], "transition_levels": [{"charges": "+1/0", "above_valence_band_eV": 1.72, "below_conduction_band_eV": 0.02, "kind": "shallow donor"}], "formation_energy_with_fermi_level_at_valence_band_top_eV": {"+1": -1.33, "0": 0.39}, "formation_energy_with_fermi_level_in_mid_gap_eV": -0.46, "growth_for_these_energies": {"favours_the_defect": "most", "chemical_potentials_from_elements_at_0_K_eV": {"H": -0.71}, "in_equilibrium_with": ["H₂ gas at 1000 K and 1 bar"]}}, "structure": {"cell": {"a": 4.093, "c": 27.639}, "sites": [["Cd", "2a", 0, 0, 0], ["Cd", "4e", 0, 0, 0.2165], ["Cd", "4e", 0, 0, 0.3913], ["O", "2c", 0, 0.5, 0.25], ["S", "4f", 0, 0.5, 0.0543], ["S", "4f", 0, 0.5, 0.6627]], "relaxed_in": "r²SCAN", "starting_structure": "a calculated one, made by putting other elements into a structure from the Materials Project or the Crystallography Open Database and relaxing it with the learned potential PET-OMat"}, "ground_state": {"method": "r²SCAN", "program": "our DFT code", "energy_above_hull_meV_per_atom": 48, "magnetic_order": "none"}, "notes_on_the_results": {"notes": ["Aligned by the mean electrostatic potential, HSE06's valence-band top lies 0.40 eV below r²SCAN's, and its conduction-band bottom 0.18 eV above r²SCAN's, whose gap is 1.16 eV with the supercell's settings. Unless it is said below, a deep level stays put while those edges move, so its depth changes by that edge's shift.", "The level (+1/0) is shallow: no deeper state of its electron was found by a search that began in PBEsol, and a hydrogen-like model with a calculated band mass of 0.16 free-electron masses binds it by roughly 0.022 eV.", "At a charge of +1, it has 1 O at 0.96 Å, and one Cd atom has moved 1.0 Å away from it.", "With the Fermi level at the valence-band top, the formation energy is 3.75 eV at a charge of −1. By these runs that charge is never stable, and in a larger cell the defect may not keep it.", "H₂ is taken as no richer than at 1000 K and 1 bar, and all else is at 0 K. Steam and hydrogen's other gaseous compounds are counted only as solids at 0 K, so in a crystal that hydrogen reduces easily the true formation energy is higher. With the Fermi level less than 1.33 eV above the valence-band top its energy is below zero, so it would form until it had pushed the Fermi level back."]}, "run_times": {"this_property": ["Our DFT code, r²SCAN single point (10 atoms, 49 k-points): 9 s on 4 vCPUs (AMD EPYC).", "Our DFT code, HSE06 single point with band energies (10 atoms, 81 k-points, bands at 1 k-point): 65 s on 16 vCPUs (AMD EPYC).", "Our DFT code, r²SCAN single point with band energies (10 atoms, 147 k-points, bands at 4 k-points): 14 s on 4 vCPUs (AMD EPYC).", "Our DFT code, r²SCAN DFPT Γ-point phonons, permittivity and Born charges with their ground state (10 atoms, 128 k-points, further k-points of its own for the field's response): 92 s on 16 vCPUs (AMD EPYC).", "pydefect, finite-size charge corrections, 11 runs: 3 s each on 4 vCPUs (AMD EPYC), summing to 33 s.", "Its runs, timed or not, include those on the perfect crystal, and any on an element, but not those behind its hull of competing phases."]}}